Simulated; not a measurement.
{"formula": "HfFe2P2", "space_group": "P2_1/m", "property": "magnetic ground state among collinear orders", "method": {"name": "r²SCAN", "program": "dft", "known_error": "On metals of V to Ni other than oxides and halides in our tests, it told rightly whether a magnet has a net moment or is an antiferromagnet in 82 of 96, made strong magnets' net moments 14% too large on average, and gave moments to 13 of 22 that have no magnetic order. Its competing phases and elements may have used any of our builds. Put on one zero, their energies agreed within 0.13 meV per atom in nine of ten, but about one magnetic run in fifty ended in another state."}, "notes": ["The moments are spins alone, and a site's is that within a sphere whose radius is about 0.4 of its atom's shortest bond.", "A label such as Fe1 counts that element's sites, in the structure's order.", "The values with spin–orbit coupling rest on a further run, with no atom moved and the spins started along c. All the others leave it out.", "r²SCAN puts the magnetic metals Cr, Fe and Co too low in energy beside many of their compounds, so one that has been made can seem unstable, most of all where that element is among its competing phases.", "Plain r²SCAN's moments in the antiferromagnetic metals that we tested were about right where the measured ones are large, but 1 to 2 μB too high where those are about 2 μB or less. Plain r²SCAN also gives moments, small or large, to many metals that have no magnetic order.", "In square sheets of Fe in tetrahedra, r²SCAN gives moments that are too large, and often a gap. Real crystals with such sheets are mostly metals, with smaller moments or, as in FeSe and LiFeAs, no magnetic order."], "caution": "Some of these results are doubtful; see the notes after them.", "values": {"magnetic_order": "antiferromagnetic", "kind_of_order_is_decided_in_this_method": false, "net_moment_μB_per_formula_unit": 0.0, "site_moments_μB": {"Hf": [0.03, -0.03], "Fe1": [0.57, -0.57], "Fe2": [0.79, -0.79]}, "with_spin_orbit": {"sizes_of_spin_moments_μB": {"Fe": {"from": 0.57, "to": 0.78}}}, "without_it_on_the_same_k_points": {"sizes_of_spin_moments_μB": {"Fe": {"from": 0.57, "to": 0.79}}}, "list_of_orders": [{"order": "the ground state's order (spins opposed in all of the Fe2–Fe2 pairs at 2.71 Å, none of the Fe1–Fe1 pairs at 2.82 Å, none at 3.66 Å, all of the Fe1–Fe2 pairs at 3.91 Å, none at 3.94 Å and all of the Fe1–Fe1 pairs at 7.36 Å)", "energy_meV_per_magnetic_atom": -1.3}, {"order": "spins opposed in all of the Fe2–Fe2 pairs at 2.71 Å, none of the Fe1–Fe1 pairs at 2.82 Å, none at 3.66 Å, half of the Fe1–Fe2 pairs at 3.91 Å, half at 3.94 Å and none of the Fe1–Fe1 pairs at 7.36 Å (0.5 μB on Fe)", "energy_meV_per_magnetic_atom": -1.1}, {"order": "parallel spins (0.5 μB on only half of the Fe)", "energy_meV_per_magnetic_atom": 0}]}, "structure": {"cell": {"a": 3.91, "b": 3.78, "c": 8.575, "beta": 94.09}, "sites": [["Hf", "2e", 0.2225, 0.25, 0.2576], ["Fe", "2e", 0.3227, 0.25, 0.9013], ["Fe", "2e", 0.751, 0.25, 0.4989], ["P", "2e", 0.2713, 0.25, 0.6414], ["P", "2e", 0.8259, 0.25, 0.9966]], "relaxed_in": "r²SCAN", "starting_structure": "a calculated one from the Alexandria database"}, "ground_state": {"method": "r²SCAN", "program": "dft", "energy_above_hull_meV_per_atom": 119}, "notes_on_the_results": {"notes": ["By their coarse meshes of k-points, the list's energies can be several meV off.", "Another structure of this formula, one from OQMD in space group I4/mmm, lies 56 meV per atom below the crystal.", "The magnetic order is undecided, since the lowest states are too close to rank with confidence. One of them has a net moment of 0.4 μB per formula unit, and the values are for another. Spins are opposed in all of the Fe2–Fe2 pairs at 2.72 Å and in none of the Fe1–Fe1 pairs at 2.83 Å.", "This is the lowest state found from 33 collinear starts. The list's distances and energies, per Fe, are from rougher runs with fewer k-points, on the structure relaxed from parallel spins. With the two compared states relaxed and with the full k-points, this state lies 2.0 meV per Fe below parallel spins. The list leaves out further states, from +1.3 up."]}}